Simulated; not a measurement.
{"formula": "MnGaTeO6", "space_group": "C2/c", "property": "electric field gradients and quadrupole couplings", "method": {"name": "r²SCAN+U (U = 1.7 eV on Mn)", "program": "dft", "known_error": "In our tests on 74 crystals, none a known magnet or with a U, 83 quadrupole couplings lay typically 10% from the measured ones, but small ones can be far off, and in four salts with nearly degenerate d orbitals Fe's Mössbauer splittings were mostly 1.6 to 3 times too large."}, "notes": ["The gradients are for atoms at rest. Vzz is the tensor's principal value of largest size. A coupling is the size of eQVzz/h, for the isotope's tabulated quadrupole moment Q (Stone, IAEA, INDC(NDS)-0833, 2021). A site's number counts its element's sites in the structure's order.", "Spin–orbit coupling is left out, which can move the gradients at and beside Te. In our tests it moved some heavy elements' by next to nothing, and Bi's in Bi₂Se₃ by over half.", "The gradients are those of the magnetic state, whose order, uneven filling of the orbitals or slight distortion can give a site a gradient or an asymmetry that the structure's symmetry forbids. Where it makes a site's atoms differ, the largest is given. An NQR line leaves out the hyperfine field of that order, which would split it.", "The remaining notes are on the crystal's structure and ground state.", "In our tests on oxides, the gap in r²SCAN with a U missed measured ones by 0.5 eV on average, and was about as often too wide as too narrow.", "r²SCAN+U can choose the wrong magnetic order, or give one to a crystal that really has none.", "With a U, an order of the d orbitals can distort a crystal far more than it really does."], "caution": "Some of these results are doubtful; see the notes after them.", "structure": {"cell": {"a": 4.942, "b": 8.828, "c": 8.805, "beta": 90.86}, "sites": [["Mn", "4a", 0, 0, 0], ["Ga", "4e", 0, 0.3203, 0.25], ["Te", "4e", 0, 0.6523, 0.25], ["O", "8f", 0.1614, 0.4914, 0.3694], ["O", "8f", 0.1762, 0.1542, 0.374], ["O", "8f", 0.1764, 0.1934, 0.8647]], "relaxed_in": "r²SCAN+U (U = 1.7 eV on Mn)", "starting_structure": "a calculated one from the Alexandria database"}, "values": {"sites": {"Mn": {"Vzz_1e21_V_per_m2": -4.36, "asymmetry": 0.52, "isotope": "55Mn", "quadrupole_coupling_size_MHz": 34.8, "highest_NQR_line_MHz": 9.97}, "Ga": {"Vzz_1e21_V_per_m2": -6.92, "asymmetry": 0.45, "Vzz_axis": "towards a neighbouring O", "isotope": "69Ga", "quadrupole_coupling_size_MHz": 28.6, "highest_NQR_line_MHz": 14.8}, "Te": {"Vzz_1e21_V_per_m2": 7.89, "asymmetry": 0.17}, "O1": {"Vzz_1e21_V_per_m2": -12.1, "asymmetry": 0.73, "isotope": "17O", "quadrupole_coupling_size_MHz": 7.51, "highest_NQR_line_MHz": 2.08}, "O2": {"Vzz_1e21_V_per_m2": -11.8, "asymmetry": 0.81, "isotope": "17O", "quadrupole_coupling_size_MHz": 7.33, "highest_NQR_line_MHz": 2.0}, "O3": {"Vzz_1e21_V_per_m2": -12.0, "asymmetry": 0.85, "isotope": "17O", "quadrupole_coupling_size_MHz": 7.4, "highest_NQR_line_MHz": 2.01}}}, "ground_state": {"method": "r²SCAN+U", "program": "dft", "energy_above_hull_meV_per_atom": 80, "magnetic_order": "ferromagnetic"}, "notes_on_the_results": {"notes": ["By Löwdin's projections, Ga's p orbital along the axis of Vzz holds 0.46 electrons, and the two across it 0.44 each on average. These counts move charge from anions to cations, so they compare only between sites with like neighbours, and to about 0.03 electron. In our tests an imbalance of under 0.2 electron followed the gradient poorly.", "Where the asymmetry is near 1, Vzz's sign and axis say little.", "The remaining notes are on the crystal's structure and ground state.", "The crystal's relaxation began in space group P-31c with 18 atoms in the primitive cell, and didn't keep that symmetry.", "The gap depends on the magnetic order: on the k-points of the final runs in r²SCAN+U, an order with opposed spins at +1.3 meV per Mn has a gap about 0.4 eV wider than the given order's.", "The electrons with a U may settle in several states, and this is the lowest that a search found in this cell."]}, "run_times": {"this_property": ["r²SCAN+U single point with electric field gradients (18 atoms, 240 k-points, spin-polarised): 31 s on 16 vCPUs (AMD EPYC).", "r²SCAN+U single point (18 atoms, 240 k-points, spin-polarised): 41 s on 16 vCPUs (AMD EPYC).", "Together these used 19 vCPU-minutes."]}}